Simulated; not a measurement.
{"formula": "TlCuCr4Se8", "space_group": "F-43m", "property": "relaxed structure and formation energy", "method": {"name": "r²SCAN", "program": "dft", "known_error": "On magnetic metals in our tests, it missed measured formation enthalpies by 0.08 eV per atom and volumes by 2% on average. Its competing phases and elements may have used any of our builds. Put on one zero, their energies agreed within 0.13 meV per atom in nine of ten, but about one magnetic run in fifty ended in another state."}, "notes": ["A learned potential took the relaxation's first steps, and DFT finished it. No distortion of lower symmetry was looked for, except any that an order of spins or orbitals brings, so the crystal may be unstable against one.", "The values with spin–orbit coupling rest on a further run, with no atom moved and the spins started along c. All the others leave it out.", "The hull is built from a list of measured and predicted phases of these elements, in the same method. Most of those were relaxed by a learned potential and then loosely by DFT, which in a few left the potential's cell as it was.", "In our tests the cohesive energies of 22 transition metals missed by 0.4 eV per atom on average, and a compound carries its elements' errors in proportion.", "Without spin–orbit coupling, which lowers free atoms of Tl, Pb, Bi and Po, the cohesive energy is too high.", "A label such as Se1 counts that element's sites, in the structure's order.", "Our list of phases has no other structure of this formula, so none was compared.", "r²SCAN can give a metal moments that are too large, or that the real one lacks, and can choose the wrong order."], "caution": "Some of these results are doubtful; see the notes after them.", "structure": {"cell": {"a": 10.686}, "sites": [["Tl", "4a", 0, 0, 0], ["Cu", "4c", 0.25, 0.25, 0.25], ["Cr", "16e", 0.6203, 0.6203, 0.6203], ["Se", "16e", 0.3833, 0.3833, 0.3833], ["Se", "16e", 0.8583, 0.8583, 0.8583]], "relaxed_in": "r²SCAN", "before_relaxation": {"source": "a calculated one, made by putting other elements into a structure from the Materials Project or the Crystallography Open Database and relaxing it with the learned potential PET-OMat", "space_group": "F-43m", "cell": {"a": 10.736}, "sites": [["Tl", "4a", 0, 0, 0], ["Cu", "4c", 0.25, 0.25, 0.25], ["Cr", "16e", 0.6208, 0.6208, 0.6208], ["Se", "16e", 0.3842, 0.3842, 0.3842], ["Se", "16e", 0.8566, 0.8566, 0.8566]]}}, "values": {"formation_energy_eV_per_atom": -0.701, "energy_above_hull_meV_per_atom": 17, "cohesive_energy_eV_per_atom": 3.57, "band_gap_eV": 0.0, "states_at_fermi_level_per_eV_per_atom": null, "unenhanced_sommerfeld_coefficient_mJ_per_K2_per_mol_of_atoms": null, "density_g_per_cm3": 6.03, "volume_Å3_per_atom": 21.79, "magnetic_order": "ferromagnetic", "kind_of_order_is_decided_in_this_method": true, "net_moment_μB_per_formula_unit": 11.95, "formation_energy_with_spin_orbit_eV_per_atom": -0.7, "band_gap_with_spin_orbit_eV": 0.0, "states_at_fermi_level_with_spin_orbit_per_eV_per_atom": null, "dimensions_of_bonding": 3, "is_polar": false, "nearest_neighbours_Å": {"Cu–Se": 2.47, "Cr–Se": 2.53, "Tl–Se": 2.62}, "neighbours": {"Tl": "4 Se at 2.62 Å [TlSe₄ tetrahedron]", "Cu": "4 Se at 2.47 Å [CuSe₄ tetrahedron]", "Cr": "6 Se (3 at 2.53 and 3 at 2.56 Å) [CrSe₆ octahedron, angles 79 to 96°]", "Se1": "1 Cu at 2.47 Å and 3 Cr at 2.53 Å", "Se2": "3 Cr at 2.56 Å and 1 Tl at 2.62 Å"}, "shortest_distances_of_other_pairs_Å": {"Cr–Cr": 3.64}, "lowest_mixture_of_other_formulas": [{"formula": "CuCr2Se4", "space_group": "Fd-3m", "share_of_atoms": 0.5, "formation_energy_eV_per_atom": -0.709, "structure_is_from": "the Materials Project"}, {"formula": "TlCr3Se5", "space_group": "C2/m", "share_of_atoms": 0.429, "formation_energy_eV_per_atom": -0.808, "structure_is_from": "the Materials Project"}, {"formula": "TlSe", "space_group": "I4/mcm", "share_of_atoms": 0.048, "formation_energy_eV_per_atom": -0.377, "structure_is_from": "the Materials Project"}, {"formula": "Se", "share_of_atoms": 0.024}], "energy_above_that_mixture_meV_per_atom": 17}, "notes_on_the_results": {"notes": ["Through its 4 Se, Tl shares corners with 12 Cr. Through its 4 Se, Cu shares corners with 12 Cr. Through its 6 Se, Cr shares edges with 6 Cr, and corners with 3 Tl and 3 Cu.", "The formation energy is relative to hcp Tl, fcc Cu, antiferromagnetic bcc Cr and trigonal Se.", "It has no gap, as the valence and conduction bands overlap, by at least 0.13 eV.", "With spin–orbit coupling it has no gap, as the valence and conduction bands, of both spins together, touch. Without it there is none, as they overlap by at least 0.02 eV.", "Its bands, in r²SCAN, touch or overlap only slightly, and that functional can close a real gap.", "No value is given for the states at the Fermi level or the Sommerfeld coefficient, since the states vary too steeply with energy there for an average to describe them."]}, "run_times": {"relaxation_and_ground_state": ["The learned potential PET-OMat, first guess at the structure, which DFT may not use (14 atoms): 12 s on 4 vCPUs (AMD EPYC).", "r²SCAN single point, 4 runs (14 atoms): from 9 s (5×5×5 k-mesh, light settings) to 23 s (128 k-points, spin-polarised, light settings) on 4 vCPUs (Intel Xeon), summing to 67 s.", "r²SCAN single point, 8 runs (spin-polarised): from 18 s (28 atoms, 64 k-points, light settings) to 50 s (28 atoms, 256 k-points) on 16 vCPUs (Intel Xeon), summing to 4.1 min.", "r²SCAN relaxation (14 atoms, 5×5×5 k-mesh, spin-polarised, 5 steps): 31 s on 16 vCPUs (Intel Xeon).", "r²SCAN single point with band energies, 4 runs (14 atoms, 8×8×8 k-mesh, spin-polarised): from 25 s (bands at 15 k-points) to 86 s (bands at 109 k-points) on 16 vCPUs (Intel Xeon), summing to 3.0 min.", "r²SCAN single point with density of states (14 atoms, 4×4×4 k-mesh, 8×8×8 k-mesh for the density of states, spin-polarised): 22 s on 16 vCPUs (Intel Xeon).", "r²SCAN+SOC single point with density of states (14 atoms, 4×4×4 k-mesh, 8×8×8 k-mesh for the density of states): 5.6 min on 16 vCPUs (Intel Xeon).", "r²SCAN+SOC single point with band energies (14 atoms, 4×4×4 k-mesh, bands at 12 k-points): 50 s on 16 vCPUs (Intel Xeon).", "Together these used 3.9 vCPU-hours."]}}